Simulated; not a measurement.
{"material": "A free film of tetragonal (P4₂/nmc) HfO2 with (001) faces, 6 layers of cations thick, at its crystal's own lattice, with 1 × (O added as a peroxide) on each face of the cell", "series": ["A free film of tetragonal (P4₂/nmc) HfO2 with (001) faces, 6 layers of cations thick, at its crystal's own lattice, with both faces ended alike. What changes is the ending.", "A free film of HfO2 with faces that come from the fluorite cube's {100}, 6 layers of cations thick, at its crystal's own lattice, with 1 × (O added as a peroxide) on each face of the cell. What changes is the phase and its face.", "A free film of a compound in the phase tetragonal (P4₂/nmc) with (001) faces, 6 layers of cations thick, at its crystal's own lattice, with 1 × (O added as a peroxide) on each face of the cell. What changes is the compound.", "A free film of tetragonal (P4₂/nmc) HfO2 with (001) faces, 6 layers of cations thick, at its crystal's own lattice, with n × (O added as a peroxide) on each face of the cell. What changes is the number n."], "method": "Plane-wave PAW DFT in VASP 6.6.1, with static nuclei and a 600 eV cutoff, on a neutral periodic film of Hf12O26 with 14 Å of vacuum and a dipole correction. It was cut from the crystal's r²SCAN+rVV10 structure (indexed on a cell of 3.565, 3.565 and 5.157 Å at 90.0°, 90.0° and 90.0°), with a face of 5.042 × 5.042 Å at 90.0°. Energies are on a 2×2 k-mesh that is shifted off Γ. Levels are on a 2×2 one with Γ, which can miss a band's edge, and so are HSE06's energies, as differences from r²SCAN+rVV10's. One-shot HSE06 is HSE06's energy and levels on r²SCAN+rVV10's orbitals, without self-consistency. There is no vibrational energy, substrate or electrode. The learned potential PET-MAD, with an electrostatic term of ours, relaxed 369 arrangements of a face on 1 cut of the crystal, with the inside held, and then 31 whole films. With its steps, r²SCAN+rVV10 relaxed 3 structures, and this is the lowest that keeps the phase. The others ended +0.00 and -0.33 eV from it. One that only DFT keeps may have little or no barrier against leaving its phase. No larger cell was searched, and no other phase unless the film fell into it. Every atom was free, with no symmetry. The other functionals' values are single points on that structure and on its crystal's. By our own marks, a film keeps its phase if at most a twentieth of its middle layers' bonds break, as few are new, and as vectors they lie within 0.3 Å of the crystal's on average, and keep 40% of the differences between their lengths. A bond that moves by over 1.2 Å counts as broken.", "known_errors": ["We have no measured energy for this sort of ending.", "The crystals' ionisation energies in HSE06, one-shot or self-consistent, against 9 from photoemission on oxides and GaN: 7% off on average (our mark is 10%), and 3 are too large in size; the changes between them are 71% off (mark 50%), and 24 of 27 go the right way. This missed our marks.", "A search with twice the effort, from another seed, found a lower form, by over 0.02 J/m², in 3 of 34 films with an ending or moved ions that keep their phase. The largest gain was 0.09 J/m², or 8% of their mean surface energy.", "The records give the forms so found, but a film with no such start may have missed as much.", "In PBEsol, Quantum ESPRESSO's energies for each area differ from VASP's by 1.1% on average, in 82 of our bare films.", "On average over the 348 of our bare HfO2 films that had both, one-shot HSE06 differs from self-consistent HSE06 by 0.3% in the energy for each area, +0.05 eV (+0.6%) in the ionisation energy and +0.13 eV (+2.5%) in the gap.", "Another code, our DFT code, with its own PAW files, puts the polar, antipolar and tetragonal crystals' r²SCAN+rVV10 energies over the monoclinic's within 2.1 meV per cation of VASP's, and within 3.5%."], "doubts": ["Some of these results are doubtful; see the notes after them."], "thickness_at_the_crystal's_density_nm": 1.55, "r²SCAN+rVV10_phase": "Of the 48 bonds that its middle has as cut, it has broken 0, and it has made 0 new. As vectors they lie 0.03 Å from the crystal's, and have 111% of the differences between their lengths. The coordination there is 6.5. So it keeps its phase. It is only metastable, as another film that was found lies 0.33 eV a cell (27 meV per cation) lower in r²SCAN+rVV10, at the same lattice. Of the 48 bonds that that one's middle has as cut, it has broken 6, and it has made 0 new. As vectors they lie 0.47 Å from the crystal's, and have 129% of the differences between their lengths. The coordination there is 6.6. So it has left its phase, as it was cut. Of the compound's crystals that we calculated, each turned and strained to fit, the nearest to its middle is polar orthorhombic (Pca2₁), with the atoms a root-mean-square 0.08 Å off, and the next is rhombohedral (R3), at 0.28 Å.", "energies": {"about": "The film's energy over that of its crystal and the gases, for the area of its two faces, so it's their mean. The cell takes up 1 O2, as free molecules at 0 K.", "surface_energy_J_per_m2": {"r²SCAN+rVV10": 1.746, "r²SCAN": 1.544, "PBEsol": 1.404, "LDA": 1.504, "one-shot HSE06": 1.517, "HSE06": 1.512, "spread_as_percent_of_the_main_value": 20}, "the_compound's_usual_phase": "monoclinic (P2₁/c)", "the_film's_energy_over_that_phase's_crystal_and_the_gases_meV_per_cation": {"r²SCAN+rVV10": 589.4, "r²SCAN": 555.9, "PBEsol": 506.0, "LDA": 512.2, "one-shot HSE06": 556.7, "HSE06": 554.5}, "its_own_crystal's_part_of_that_meV_per_cation": {"r²SCAN+rVV10": 127.8, "r²SCAN": 147.5, "PBEsol": 134.8, "LDA": 114.6, "one-shot HSE06": 155.5, "HSE06": 154.7}, "coverage": "3.93 × (O added as a peroxide) per nm²", "energy_of_the_change_from_the_bare_film_eV": {"for": "each (O added as a peroxide)", "r²SCAN+rVV10": -0.046, "r²SCAN": 0.093, "PBEsol": -0.064, "LDA": -0.388, "one-shot HSE06": 0.293, "HSE06": 0.29, "methods_agree_on_the_sign": "no"}}, "r²SCAN+rVV10_stress": {"about": "The film's stress beyond its crystal's, as the mean of its two faces. It's positive where a face would shrink, and x is along the cell's first axis.", "surface_stress_N_per_m": {"xx": 2.5, "yy": 2.5, "xy": -6.16}}, "levels_eV": {"the_top's_vacuum_over_the_bottom's": {"r²SCAN+rVV10": 0.11, "r²SCAN": 0.11, "PBEsol": 0.1, "LDA": 0.1, "HSE06": 0.12}, "about_the_edges": "Against the vacuum beside each face. The film's own edges are its last filled and first empty levels, wherever in the film they lie. The crystal's edges are those of the bulk, placed by the mean potential at the middle layers' cations, so they leave out surface states and confinement.", "the_film's_own_edges": {"r²SCAN+rVV10": {"top": {"ionisation_energy": 7.46, "electron_affinity": 3.06}, "bottom": {"ionisation_energy": 7.35, "electron_affinity": 2.95}, "gap": 4.4}, "one-shot HSE06": {"top": {"ionisation_energy": 8.37, "electron_affinity": 2.53}, "bottom": {"ionisation_energy": 8.26, "electron_affinity": 2.43}, "gap": 5.83}, "HSE06": {"top": {"ionisation_energy": 8.36, "electron_affinity": 2.66}, "bottom": {"ionisation_energy": 8.25, "electron_affinity": 2.55}, "gap": 5.7}}, "the_crystal's_edges": {"r²SCAN+rVV10": {"top": {"ionisation_energy": 8.3, "electron_affinity": 3.13}, "bottom": {"ionisation_energy": 8.19, "electron_affinity": 3.02}, "gap": 5.17}, "one-shot HSE06": {"top": {"ionisation_energy": 9.01, "electron_affinity": 2.66}, "bottom": {"ionisation_energy": 8.9, "electron_affinity": 2.55}, "gap": 6.35}, "HSE06": {"top": {"ionisation_energy": 9.06, "electron_affinity": 2.81}, "bottom": {"ionisation_energy": 8.94, "electron_affinity": 2.69}, "gap": 6.25}}, "change_in_the_crystal's_ionisation_energy_from_the_bare_film_as_the_faces'_mean": {"r²SCAN+rVV10": -0.07, "one-shot HSE06": -0.06, "HSE06": -0.04, "methods_agree_on_the_sign": "too close to tell"}, "a_triplet's_energy_over_this_state_in_r²SCAN+rVV10": "about 3.8. "}, "r²SCAN+rVV10_structure": {"about": "Coordinations are Hoppe's effective ones, with their weighted bond lengths. An anion's charge is Bader's, with its hydrogens'. A face's anions are those down to 1.2 Å under its outer layer of cations.", "space_group_within_0.05_A": "P1", "its_cut_leaves_two_like_faces": true, "the_crystal": {"coordination": 6.8, "bond_A": 2.143, "bader_charge_e": 2.67, "anions": ["8 O on 4 cations at 2.21 Å, -1.33 e"]}, "layers_of_cations_from_the_top": {"coordination": [5.9, 6.3, 6.5, 6.5, 6.2, 5.9], "bond_A": [2.109, 2.125, 2.133, 2.132, 2.121, 2.101], "bader_charge_e": [2.61, 2.66, 2.67, 2.67, 2.66, 2.61]}, "spacings_between_them_A": [2.578, 2.592, 2.588, 2.593, 2.599], "their_changes_from_the_crystal's_percent": [0.0, 0.5, 0.4, 0.6, 0.8], "each_face's_anions_and_any_foreign_ones_inside": {"top": ["1 O on 2 cations at 2.01 Å, -1.22 e", "2 O on 4 cations at 2.21 Å, -1.32 e", "2 O of a peroxide on 2 cations at 2.20 Å, -0.69 e"], "bottom": ["1 O on 2 cations at 2.01 Å, -1.23 e", "2 O on 4 cations at 2.22 Å, -1.32 e", "2 O of a peroxide on 2 cations at 2.19 Å, -0.69 e"]}, "cell_A": [[5.042, 0.0, 0.0], [0.0, 5.042, 0.0], [0.0, 0.0, 29.0]], "fractional_positions": {"O": "0.8545 0.3584 0.7590; 0.6436 0.1475 0.7589; 0.2489 0.7532 0.7562; 0.7486 0.7531 0.6900; 0.2491 0.2538 0.6900; 0.7493 0.2531 0.6695; 0.2483 0.7542 0.6687; 0.7496 0.7536 0.5998; 0.2497 0.2539 0.5996; 0.7497 0.2536 0.5806; 0.2500 0.7539 0.5802; 0.7516 0.7523 0.5104; 0.2496 0.2540 0.5099; 0.7502 0.2526 0.4913; 0.2515 0.7536 0.4912; 0.7506 0.7537 0.4217; 0.2523 0.2535 0.4204; 0.7545 0.2566 0.4015; 0.2486 0.7515 0.4015; 0.7319 0.7748 0.3342; 0.2704 0.2366 0.3313; 0.7692 0.2597 0.3106; 0.2470 0.7380 0.3106; 0.7638 0.7433 0.2459; 0.3775 0.3409 0.2410; 0.1662 0.1296 0.2410", "Hf": "0.4972 0.5051 0.7236; 0.0010 0.0013 0.7235; 0.9981 0.5022 0.6347; 0.5002 0.0043 0.6347; 0.0002 0.0039 0.5453; 0.4996 0.5038 0.5453; 0.0006 0.5030 0.4561; 0.5009 0.0030 0.4560; 0.4997 0.5036 0.3667; 0.0035 0.0073 0.3666; 0.5166 0.9903 0.2797; 0.0190 0.4879 0.2743"}}, "notes_on_the_results": {"doubts": ["Any faces with which it leaves its phase are passed over, so its faces needn't be those that it has at other thicknesses.", "The bare film that its change counts from is only metastable, 0.19 J/m² over one that has left the phase, in r²SCAN+rVV10.", "No barrier towards the lower film was calculated, so this one may only rest on a shoulder on the way there."]}, "run_times": ["a crystal's r²SCAN+rVV10 relaxation in VASP, with steps from PET-MAD, 6 runs (12 atoms): 264 to 519 s each on 8 vCPUs (AMD EPYC).", "a search of the faces with the learned potential PET-MAD, 5 runs (36 to 38 atoms): 163 to 396 s each on 16 vCPUs (AMD EPYC, Intel Xeon).", "a film's r²SCAN+rVV10 relaxation in VASP, with steps from PET-MAD, 5 runs (36 to 38 atoms): 485 to 1,573 s each on 16 vCPUs (AMD EPYC).", "relaxations with the learned potential PET-MAD, 3 runs (36 to 38 atoms): 40 to 50 s each on 8 vCPUs (AMD EPYC, Intel Xeon).", "a film's single points in VASP, in r²SCAN+rVV10, r²SCAN, PBEsol and the LDA, with Bader's charges by critic2, 2 runs (36 to 38 atoms): 533 to 601 s each on 16 vCPUs (AMD EPYC, Intel Xeon).", "a film's r²SCAN+rVV10 single point in VASP, as a triplet (38 atoms): 1,758 s on 16 vCPUs (Intel Xeon).", "a film's one-shot HSE06 single point in VASP, after one in r²SCAN+rVV10, 2 runs (36 to 38 atoms): 317 to 333 s each on 16 vCPUs (AMD EPYC).", "a film's HSE06 single point in VASP, after one in r²SCAN+rVV10, 2 runs (36 to 38 atoms): 1,336 to 2,099 s each on 32 vCPUs (AMD EPYC, Intel Xeon).", "a crystal's single points in VASP, in r²SCAN+rVV10, r²SCAN, PBEsol and the LDA, with Bader's charges by critic2, 2 runs (12 atoms): 239 to 288 s each on 8 vCPUs (AMD EPYC).", "a crystal's one-shot HSE06 single point in VASP, after one in r²SCAN+rVV10, 3 runs (12 atoms): 135 to 173 s each on 8 vCPUs (AMD EPYC).", "a crystal's HSE06 single point in VASP, after one in r²SCAN+rVV10 (12 atoms): 555 s on 16 vCPUs (AMD EPYC).", "a crystal's HSE06 single point in VASP, after one in r²SCAN+rVV10, 2 runs (12 atoms): 583 to 947 s each on 32 vCPUs (AMD EPYC).", "a crystal's r²SCAN+rVV10 relaxation in VASP, with steps from PET-MAD, 3 runs (12 to 24 atoms): 415 to 482 s each on 16 vCPUs (AMD EPYC).", "a crystal's single points in VASP, in r²SCAN+rVV10, r²SCAN, PBEsol and the LDA, with Bader's charges by critic2 (12 atoms): 176 s on 16 vCPUs (AMD EPYC).", "a molecule's r²SCAN+rVV10 relaxation in VASP, with steps from PET-MAD, and its single points in the other functionals (2 atoms): 832 s on 16 vCPUs (AMD EPYC)."]}